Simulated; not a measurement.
{"material": "amorphous Al₆₀La₃₄Ta₆ oxide", "nominal_atomic_percent": {"Al": 23.44, "La": 13.28, "O": 60.94, "Ta": 2.34}, "how_its_cells_were_made": "The learned potential PET-MAD-S 1.6 cooled 6 melts of about 98 atoms (starting temperature 3400 to 3900 K) at 74 to 85 K/ps, with its pressure corrected to DFT's, to 45% of their starting temperature, and then to 300 K in a few ps. VASP, in r²SCAN+rVV10 without spin, then relaxed each glass's atoms and volume at 0 K. Springs kept the hot anions from pairing. So fast a quench leaves more disorder than a real glass has, and the composition may really crystallise or unmix.", "cell": "Number 4 of 6. One cell's values scatter about the glass's.", "atoms_in_the_cell": {"Al": 23, "La": 13, "O": 59, "Ta": 2}, "structure": {"method": "A learned potential's quench, last relaxed in r²SCAN+rVV10 by our DFT code.", "cubic_cell_side_angstrom": 10.832, "positions_angstrom": {"Al": [[5.49, 3.55, 5.27], [10.01, 10.58, 4.1], [9.61, 2.98, 0.97], [8.54, 7.99, 3.62], [10.22, 7.74, 5.96], [9.58, 5.01, 4.16], [4.35, 10.79, 2.15], [8.46, 0.89, 9.25], [1.68, 6.12, 6.9], [1.6, 0.67, 5.51], [10.55, 10.12, 7.4], [8.2, 5.38, 1.75], [1.77, 7.34, 9.92], [9.82, 5.36, 10.31], [7.81, 2.61, 6.92], [1.36, 0.92, 1.66], [9.82, 5.07, 7.35], [3.69, 5.89, 4.57], [0.24, 2.71, 3.62], [4.09, 8.6, 0.12], [1.78, 10.17, 9.84], [3.49, 1.91, 7.16], [2.43, 3.6, 4.94]], "La": [[7.74, 10.72, 1.25], [7.15, 4.27, 9.23], [1.95, 8.71, 3.6], [3.47, 9.04, 7.17], [1.54, 5.22, 1.91], [6.23, 10.27, 5.41], [5.49, 7.52, 2.59], [0.56, 2.4, 8.9], [5.15, 1.1, 9.59], [3.82, 4.91, 9.47], [7.38, 8.25, 9.27], [4.92, 3.38, 1.86], [6.34, 6.59, 6.28]], "O": [[9.05, 5.84, 8.75], [5.5, 0.82, 1.09], [3.15, 4.29, 3.5], [7.19, 10.58, 9.72], [9.33, 9.28, 10.47], [3.13, 4.31, 0.67], [9.23, 3.44, 7.51], [5.33, 5.19, 4.64], [7.63, 1.29, 5.82], [1.78, 1.62, 6.95], [9.92, 1.61, 4.24], [0.68, 4.91, 7.68], [6.1, 8.73, 7.29], [8.91, 6.62, 0.53], [6.51, 3.82, 6.68], [4.2, 7.38, 5.56], [7.02, 8.11, 4.46], [6.43, 5.43, 1.82], [2.38, 6.95, 8.31], [9.53, 6.05, 5.86], [5.84, 8.41, 0.31], [3.27, 7.05, 10.77], [1.12, 7.48, 5.92], [0.45, 10.55, 2.74], [9.88, 8.68, 4.49], [2.77, 10.22, 5.26], [0.1, 10.6, 5.69], [8.45, 4.28, 0.26], [3.92, 2.88, 5.76], [5.44, 3.36, 10.4], [8.17, 2.2, 2.09], [10.82, 3.9, 10.58], [9.69, 4.39, 2.35], [8.6, 6.27, 3.35], [1.67, 2.06, 4.42], [1.3, 9.95, 8.18], [9.22, 1.6, 10.65], [0.47, 4.34, 4.3], [1.4, 0.79, 10.69], [3.53, 9.75, 9.71], [0.46, 7.45, 2.26], [0.37, 2.38, 1.9], [5.87, 6.11, 8.64], [2.68, 5.14, 5.87], [5.41, 10.03, 3.32], [3.38, 2.72, 8.7], [4.53, 0.5, 7.29], [6.06, 2.47, 3.98], [3.25, 6.81, 3.12], [3.02, 1.07, 2.19], [1.12, 8.8, 10.7], [9.77, 0.65, 8.15], [3.58, 9.24, 1.67], [8.23, 10.8, 3.71], [8.77, 8.69, 2.04], [7.26, 1.98, 8.49], [8.47, 3.71, 4.69], [9.59, 8.65, 7.3], [0.37, 6.49, 10.53]], "Ta": [[10.19, 8.07, 0.78], [7.99, 2.03, 3.97]]}}, "density": {"method": "The volume that VASP's r²SCAN+rVV10 gave after the learned potential's quench.", "known_error": "It was 4% from the measured density (root mean square) in 45 oxide glasses and dense films.", "g_per_cm3": 4.88}, "thermal_conductivity": {"method": "Calculated by the harmonic theory of Allen and Feldman, in r²SCAN+rVV10 without spin, by our plane-wave PAW DFT code. That relaxed the cell's atoms again at its volume, to 0.003 eV/Å, and found its force constants by perturbation theory, at 500 eV and Γ. They were interpolated to 4×4×4 wavevectors, with the long-ranged forces of the Born charges. A mode's diffusivity sums its couplings to the others by the heat flux, and we gave that sum's delta function a Gaussian's standard deviation of 1.3 meV, which is four spacings of the lower half of the modes. The modes have Bose–Einstein statistics, and the structure is frozen at every temperature. Anharmonicity, the long free paths of sound waves, any electrons' heat and a film's interfaces are left out.", "known_error": "It usually reads low, and it failed its check on films. For about 55 bulk oxide glasses at room temperature, it gave a median 0.8 of the measured value, and 0.65 to 1.1 for eight in ten. About a quarter of those were measured as diffusivities, which we multiplied by our own heat capacities. For 19 oxide and nitride films the median was 0.8 too, but that range was 0.5 to 1.6, and it predicted the changes between one laboratory's films no better than assuming none. In–Zn and In–Ga–Zn oxides read 0.45 to 0.75, and no oxide of Hf or Zr could be checked. Other temperatures are nearly unchecked, and the cold values can be much lower still, as Si₃N₄'s was at 100 K.", "at_300_k_w_per_m_k": 0.901, "along_x_y_and_z_at_300_k_w_per_m_k": [0.799, 0.911, 0.994], "by_temperature_w_per_m_k": {"100 K": 0.414, "150 K": 0.598, "200 K": 0.733, "250 K": 0.831, "300 K": 0.901, "400 K": 0.991, "500 K": 1.04, "600 K": 1.07}}, "dielectric_response": {"method": "Perturbation theory in r²SCAN+rVV10 by our DFT code, on a shifted 2×2×2 mesh, with the ions' part from the harmonic modes at Γ. One soft mode can dominate that part in a cell.", "known_error": "These weren't themselves checked against measurements. In 356 oxide cells both constants were a median 2% above those of a method in VASP, whose static constant erred by about 25% against measured oxides. That one was 1.6 to 1.8 times too high for five of nine films with much La or Zr, and only 0.4 to 0.6 of the four highest measured constants, those of Nb₂O₅, SrTa₂O₆, LaLuO₃ and a bismuth borate.", "electronic_dielectric_constant": 3.47, "static_dielectric_constant": 17.1, "mean_born_charges_e": {"Al": 2.74, "La": 4.01, "O": -2.14, "Ta": 5.38}}, "run_times": ["r²SCAN+rVV10 relaxation, perturbation theory with a field and Allen–Feldman sums in our DFT code (97 atoms): 386 s on 16 vCPUs (AMD EPYC)."]}